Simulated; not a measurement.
{"formula": "HfS2", "space_group": "P-3m1", "property": "a dopant's or impurity's charge states, levels and formation energy", "of": {"defect": "Er on Hf's site"}, "series": ["Guests on Hf's site in HfS2 (P-3m1)", "Er on Hf's site in different crystals"], "results": {"r²SCAN+rVV10": {"method": {"name": "r²SCAN+rVV10 supercell at one k-point, searched from several starting structures in PBEsol, corrected for its size, and set against HSE06's band edges, with the energies of the states that are stable or nearly so from a larger supercell of 108 atoms at four k-points, with the 4f electrons of Er held in the core, as many as Er³⁺ has", "program": "VASP 6.6.1 for the supercells and the alignment of the band edges, and our DFT code for the host's permittivities, gap in HSE06 and competing phases, with our own scripts for the search, the relaxations and the size correction", "known_error": "As it's run here, 23 levels of single acceptors were 0.20 eV from measured ones on average, or 48% of their mean depth, and mostly too deep. It gave no value for 1 more, which may be the harder ones. The tests of the method as it's run here weren't blind: the calculation, and our rules for which values count, were refined after results on those cases had been seen, though nothing was fitted to them. With earlier builds and no larger supercell, a blind test missed our pass mark on 15 acceptors, whose depths were 0.20 eV from measured ones on average (75% of the mean depth), and mostly too large. Any level at which the 4f shell of Er gains or loses an electron is missing, and so is any charge that needs one. Formation energies were checked only for 8 interstitial 3d metals in Si, and were 0.43 eV (16%) from measured ones on average, and mostly too low.", "formation_energies": "They are VASP's, all raised by 0.04 eV, which is our DFT code's difference from it on single points at a charge of −1, each with its own elements. That is because VASP's PAW files here are lighter."}, "values": {"host_band_gap_in_HSE06_eV": 1.85, "stable_charges": [0, -1], "transition_levels": [{"charges": "0/-1", "rests_on": "a hydrogen-like model with r²SCAN's band mass", "above_valence_band_eV": 0.03, "below_conduction_band_eV": 1.82, "kind": "shallow acceptor"}], "formation_energy_with_fermi_level_at_valence_band_top_eV": {"0": 1.44, "-1": 1.47}, "formation_energy_with_fermi_level_in_mid_gap_eV": 0.54, "growth_for_these_energies": {"favours_the_defect": "most", "chemical_potentials_from_elements_at_0_K_eV": {"Er": -5.71, "Hf": -5.1}, "in_equilibrium_with": ["solid HfS₃ from the Materials Project", "solid Er₂HfS₅ from the Materials Project"]}}, "bader_charges": {"method": "Bader's partition of r²SCAN+rVV10's density in our DFT code, on VASP's structures and spins, in units of e. They are usually much smaller than formal charges.", "by_the_cell's_charge": {"−1": {"guest": 1.9, "atom_that_it_replaces": 2.25, "nearest_neighbours": [{"element": "S", "count": 6, "mean_charge": -1.15, "in_the_perfect_crystal": -1.12}]}}}, "second_code": {"method": "Our DFT code repeated the stable states in r²SCAN+rVV10 as single points on VASP's structures and spins, with its own PAW files and its own energies of the elements. It then searched each for a lower electronic state, with the spin free and the atoms held. The structures, the band edges, any change in a larger supercell and any hydrogen-like estimate are taken from the first calculation, so those aren't checked.", "formation_energy_from_the_elements_in_mid_gap": {"VASP_eV": -0.11, "dft_eV": -0.07, "difference_as_percent": 38.9}, "search_by_charge": {"−1": "It found no state more than 0.05 eV lower."}}}, "HSE06": {"method": {"name": "HSE06 supercell at one k-point, with the atoms relaxed from where r²SCAN+rVV10 left them after a search in PBEsol, and corrected for its size, with r²SCAN+rVV10's changes of energy in a larger supercell of 108 atoms at four k-points, with the 4f electrons of Er held in the core, as many as Er³⁺ has", "program": "Our DFT code, after the semilocal runs in VASP 6.6.1, with our own scripts for the search, the relaxations and the size correction", "known_error": "As it's run here, 22 levels of single acceptors were 0.12 eV from measured ones on average, or 29% of their mean depth. It gave no value for 2 more, which may be the harder ones. The tests of the method as it's run here weren't blind: the calculation, and our rules for which values count, were refined after results on those cases had been seen, though nothing was fitted to them. Any level at which the 4f shell of Er gains or loses an electron is missing, and so is any charge that needs one."}, "values": {"host_band_gap_eV": 1.86, "stable_charges": [0, -1], "transition_levels": [{"charges": "0/-1", "rests_on": "a hydrogen-like model with r²SCAN's band mass", "above_valence_band_eV": 0.03, "below_conduction_band_eV": 1.83, "kind": "shallow acceptor"}]}}, "DD-RSH-CAM": {"method": {"name": "DD-RSH-CAM supercell at one k-point, with the atoms relaxed from where r²SCAN+rVV10 left them after a search in PBEsol, and corrected for its size, with r²SCAN+rVV10's changes of energy in a larger supercell of 108 atoms at four k-points, with the 4f electrons of Er held in the core, as many as Er³⁺ has", "program": "Our DFT code, after the semilocal runs in VASP 6.6.1, with our own scripts for the search, the relaxations and the size correction", "known_error": "As it's run here, 20 levels of single acceptors were 0.53 eV from measured ones on average, or 122% of their mean depth, and mostly too deep. We count that as a miss. It gave no value for 4 more, which may be the harder ones. The tests of the method as it's run here weren't blind: the calculation, and our rules for which values count, were refined after results on those cases had been seen, though nothing was fitted to them. Any level at which the 4f shell of Er gains or loses an electron is missing, and so is any charge that needs one."}, "values": {"stable_charges": [0, -1], "transition_levels": [{"charges": "0/-1", "rests_on": "a hydrogen-like model with r²SCAN's band mass", "above_valence_band_eV": 0.03, "below_conduction_band_eV": 2.04, "kind": "shallow acceptor"}]}}}, "formation_energy_from_the_elements_in_mid_gap": {"about": "The guest comes from its element at 0 K, and any atom that it replaces returns to its own, so no compound limits their chemical potentials. The Fermi level is in the middle of HSE06's gap, and each method has its own lowest charge there. The elements have r²SCAN's structures and magnetic orders in each method, but for weak moments and moves worth under 0.05 eV, and any change that r²SCAN found in a larger supercell is added in each. Unless it's noted otherwise, the r²SCAN and rev-vdW-DF2 values are VASP's, shifted by our DFT code's difference from it on single points in r²SCAN. The HSE06 value comes from the same code and supercells as its levels, with no dispersion forces. The rev-vdW-DF2 value comes from single points in VASP on r²SCAN's structures and spins, at each charge within 0.5 eV of the lowest in r²SCAN. HSE06's and rev-vdW-DF2's formation energies haven't been checked against measurements. HSE06's value rests on elemental Hf, and a hybrid is poorly suited to a metal with partly filled d bands. The 4f electrons of Er are held in the core, in the metal too, which may move all these values alike by some tenths of an eV.", "r²SCAN+rVV10": {"program": "VASP, shifted towards our DFT code", "charge": -1, "energy_eV": -0.07}, "HSE06": {"program": "our DFT code", "charge": -1, "energy_eV": 0.12, "by_charge_with_fermi_level_at_valence_band_top_eV": {"−1": 1.05}}, "rev-vdW-DF2": {"program": "VASP, shifted towards our DFT code", "charge": -1, "energy_eV": -0.07}, "agreement": {"on_the_sign": "too near zero to tell", "spread_eV": 0.19}}, "explaining_quantities": {"about": "These are for the first supercell, and the charges that came out stable, except those whose energy is only an estimate. Each functional relaxes from the last one's structure, and stops once it's predicted to gain under 8 meV more (16 in r²SCAN, after its first step), so distances may be a few hundredths of an Å off its own minimum, or still the last one's. One k-point can split bonds that should be equal, by as much as 6% for a soft centre in a narrow gap, and so a splitting of that size doesn't show a real distortion. A guest's move off its site may be false too. Orbitals are Kohn–Sham ones at the supercell's one k-point, which misses the band edges, and count from that functional's own valence-band top with no correction for the cell's charge, so they aren't transition levels. The nearest atoms needn't all be bonded.", "host_band_edges_on_r²SCAN+rVV10's_structure_with_the_mean_potentials_aligned": {"r²SCAN+rVV10": {"valence_band_top_eV": 0.0, "conduction_band_bottom_eV": 1.35}, "HSE06": {"valence_band_top_eV": -0.3, "conduction_band_bottom_eV": 1.55}}, "host_static_permittivity_in_r²SCAN_principal_values": [5.4, 35.5, 35.5], "r²SCAN+rVV10": {"moments_and_shares": "within VASP's atomic spheres", "nearest_atoms_of_the_replaced_atom_Å": {"S": [2.54, 2.54, 2.54, 2.54, 2.54, 2.54]}, "by_charge": {"-1": {"no_atom_moved_in_this_functional": true, "nearest_atoms_Å": {"S": [2.65, 2.66, 2.65, 2.65, 2.65, 2.66]}, "guest_off_its_site_Å": 0.01, "largest_move_of_a_host_atom_Å": 0.13, "the_cell's_moment_μB": 0, "highest_filled_orbital": {"eV": -0.05, "percent_on_the_guest": 1}, "lowest_empty_orbital": {"eV": 1.49, "percent_on_the_guest": 0}}}}, "HSE06": {"moments_and_shares": "Hirshfeld's and Voronoi's, in our DFT code", "nearest_atoms_of_the_replaced_atom_Å": {"S": [2.54, 2.54, 2.54, 2.54, 2.54, 2.54]}, "by_charge": {"-1": {"nearest_atoms_Å": {"S": [2.66, 2.66, 2.66, 2.66, 2.66, 2.66]}, "guest_off_its_site_Å": 0.0, "largest_move_of_a_host_atom_Å": 0.13, "the_cell's_moment_μB": 0, "highest_filled_orbital": {"eV": -0.06, "percent_on_the_guest": 0}, "lowest_empty_orbital": {"eV": 2.01, "percent_on_the_guest": 0}}}}, "DD-RSH-CAM": {"moments_and_shares": "Hirshfeld's and Voronoi's, in our DFT code", "nearest_atoms_of_the_replaced_atom_Å": {"S": [2.54, 2.54, 2.54, 2.54, 2.54, 2.54]}, "by_charge": {"-1": {"no_atom_moved_in_this_functional": true, "nearest_atoms_Å": {"S": [2.66, 2.66, 2.66, 2.66, 2.66, 2.66]}, "guest_off_its_site_Å": 0.01, "largest_move_of_a_host_atom_Å": 0.13, "the_cell's_moment_μB": 0, "highest_filled_orbital": {"eV": -0.06, "percent_on_the_guest": 0}, "lowest_empty_orbital": {"eV": 2.22, "percent_on_the_guest": 0}}}}}, "structure": {"host": {"relaxed_in": "r²SCAN+rVV10", "relaxed_by": "our DFT code", "cell": {"a": 3.63, "c": 5.88}, "sites": [["Hf", "1a", 0, 0, 0], ["S", "2d", "1/3", "2/3", 0.2446]], "starting_structure": "a calculated one from the Materials Project"}, "defect_in_r²SCAN+rVV10": {"supercell_vectors_Å": [[10.891, 0.0, 0.0], [5.446, 9.432, 0.0], [0.0, 0.0, 11.76]], "the_16_nearest_atoms_from_the_guest_by_charge_Å": {"-1": [["S", 0.0, 2.22, 1.46], ["S", -1.92, -1.1, 1.46], ["S", 1.92, -1.11, 1.46], ["S", 1.92, 1.11, -1.46], ["S", 0.0, -2.22, -1.46], ["S", -1.92, 1.11, -1.45], ["Hf", 3.62, 0.0, 0.01], ["Hf", 1.81, 3.14, 0.0], ["Hf", -3.62, 0.0, 0.0], ["Hf", -1.81, -3.14, 0.01], ["Hf", -1.82, 3.15, 0.01], ["Hf", 1.82, -3.15, 0.0], ["S", 3.64, -2.1, -1.44], ["S", -3.64, -2.1, -1.43], ["S", 0.0, -4.2, 1.45], ["S", 3.64, 2.11, 1.44]]}}}, "notes": {"on all the methods": ["Charges from +1 to −1 were calculated, in a supercell of 54 atoms whose images lie 10.9 Å apart. There, at one mean-value k-point, away from Γ, VASP relaxed 16 defect structures with PBEsol, and then, with r²SCAN+rVV10, the best at each charge that the defect held. A relaxation stops, often at its first step in the second functional, once it is predicted to gain under 4 meV more in the first or 8 meV in the second (16 after its first step), and that gain is counted. One that runs out of steps may have up to 50 meV left. The size correction (after Kumagai and Oba) uses a static permittivity of 5 to 36 by axis. Of the structures in PBEsol, 4 began from random distortions, at a charge of −1. Where PBEsol left other forms near the best there, the lowest few were relaxed in r²SCAN+rVV10 too. That stage found no clearly lower state that is counted.", "The 4f electrons of Er are held in the core, so any band edge, level or trapping that they would bring is left out.", "Only the nearest neighbours are listed, so longer bonds may be left out.", "Every value leaves out spin–orbit coupling, which in r²SCAN+rVV10 hardly changes the host's gap.", "The host was relaxed with its symmetry kept. On a coarser k-mesh that both codes took, VASP's gap with the supercell's PAW files differs from our DFT code's in HSE06 by −0.019 eV (−1.0%), and in DD-RSH-CAM by −0.070 eV (−3.4%). The conduction-band bottom is set by our DFT code's gap, so depths below it from VASP's cells would change by as much against VASP's own.", "DD-RSH-CAM's share of exact exchange comes from the electronic permittivity in r²SCAN, and wasn't made self-consistent. Fitted to the screening in the random-phase approximation on r²SCAN's bands, its inverse range is 1.31 Å⁻¹.", "The search can still miss a lower structure. In 91 settled defects of a random sample, twelve further random starting structures at each charge that they held lowered the least energy at some Fermi level by over 0.1 eV in 11, in r²SCAN's first supercell. The median of those falls was 0.4 eV (17% of the gap), and the largest 1.9 eV. Counting unstable charges too, 27 of 424 states fell by over 0.1 eV. This record's values include no such further random structures.", "To scale any error here, 0.1 eV is 5.4% of this crystal's gap in HSE06. The tests and other runs of ours that the methods' notes cite mostly used earlier builds of the programs."], "on r²SCAN+rVV10": ["Aligned by the mean electrostatic potential, HSE06's valence-band top lies 0.30 eV below r²SCAN+rVV10's, and its conduction-band bottom 0.20 eV above r²SCAN+rVV10's, whose gap is 1.35 eV with the supercell's settings. Unless it is said below, a deep level stays put while those edges move, so its depth changes by that edge's shift.", "With r²SCAN+rVV10, VASP also relaxed the states that are stable or nearly so in a larger supercell, of 108 atoms whose images lie 13.9 Å apart, and corrected them likewise. That changed their energies by −0.11 eV at −1. In that cell they and the perfect crystal were last relaxed with four k-points in place of one, which by itself changed their energies by up to 0.01 eV. The results include those changes, while the structures are the first cell's. Any other charge takes the change of the nearest one that was repeated. Counting from the valence-band top, the first cell alone gave (0/−1) shallow, about 0.03 eV from the valence-band top by a hydrogen-like model. A still larger cell might move the formation energy by up to as much again, either way.", "The level (0/−1) is shallow: no deeper state of its hole was found by a search that began in PBEsol, and a hydrogen-like model with a calculated band mass of 0.8 free-electron masses binds it by roughly 0.03 eV. No positive state was found to be stable in the gap (though the crossing (+1/−1) lies only 0.30 eV inside the valence band).", "At a charge of −1, it has 6 S at 2.65 Å, where Hf had 6 S at 2.54 Å.", "At a charge of +1 it or the atoms near it can rearrange, but the best such structure that was found misses being stable by 0.64 eV where it comes nearest: it has 6 S at 2.55 to 2.79 Å, where Hf had 6 S at 2.54 Å, and lies 0.7 Å off the site, and 2 S atoms have moved 0.8 Å off their sites, and two S have formed a bond of 2.11 Å.", "With the Fermi level less than 0.39 eV below the conduction-band bottom its energy is below zero, so it would form until it had pushed the Fermi level back.", "The chemical potentials rest on energies at 0 K in r²SCAN+rVV10, by our DFT code, of the elements, the host and any competing phases, each relaxed within its symmetry and searched for lower magnetic states in small cells. Those phases were picked from lists of known and predicted crystals by earlier calculations and learned potentials' estimates, so one may have been missed. Unmeasured cells that seem to be only the host with a little of the guest weren't counted.", "In our DFT code's runs too the 4f electrons of Er were held in the core, which can put a potential that is counted from the metal some tenths of an eV off."], "on HSE06": ["Our DFT code then relaxed the perfect cell and three of the defect's structures in HSE06, on the same lattice but without dispersion forces. The perfect cell's atoms moved by up to 0.01 Å, which gained 0.01 eV, and the defect's structures were given the same moves beforehand. The valence-band top and the gap of 1.86 eV are HSE06's by our DFT code for the crystal's own cell, whose atoms were relaxed likewise, but on a k-mesh and with its symmetry kept. That widened the gap by 0.01 eV.", "At each structure's end our DFT code searched for a lower electronic state, with the net spin free. The atoms were held in that search, so it can miss a state that is lower only once they have moved. For the states that count it found none more than 0.03 eV lower.", "With r²SCAN+rVV10, VASP also relaxed the states that are stable or nearly so in a larger supercell, of 108 atoms whose images lie 13.9 Å apart, and corrected them likewise. That changed their energies by −0.11 eV at −1. In that cell they and the perfect crystal were last relaxed with four k-points in place of one, which by itself changed their energies by up to 0.01 eV. HSE06 wasn't run in that cell, and its energies at those charges are given the same changes. Any other charge takes the change of the nearest one that was repeated.", "As the Fermi level rises through the gap, the defect's charge goes from 0 to −1. (0/−1) is shallow: no deeper state of its hole was found, and a hydrogen-like model with a calculated band mass of 0.8 free-electron masses binds it by roughly 0.03 eV. No positive state was found to be stable in the gap (though the crossing (+1/−1) lies only 0.20 eV inside the valence band).", "Counting from the valence-band top, the study from r²SCAN+rVV10's energies, in HSE06's gap of 1.85 eV on r²SCAN's structure, has (0/−1) shallow, about 0.03 eV from the valence-band top by a hydrogen-like model.", "At a charge of −1, it has 6 S at 2.66 Å, where Hf had 6 S at 2.55 Å.", "At a charge of +1 it can rearrange, but the best such structure that was found misses being stable by 0.44 eV where it comes nearest: it has 6 S at 2.57 to 2.79 Å, where Hf had 6 S at 2.55 Å, and lies 0.7 Å off the site, and 2 S atoms have moved 0.7 to 0.8 Å off their sites, and two S have formed a bond of 2.10 Å.", "In HSE06 some of the charge is in a band at a charge of 0, so that state is left out.", "The defect's own relaxation in HSE06 gained 0.02 eV at +1 and 0.00 eV at −1.", "These further numbers aren't settled. A state at a charge of 0 isn't counted, since some of the charge is in a band. If it is counted, then by HSE06's own states, at +1, 0 and −1, (0/−1) lies 0.02 eV above the valence-band top. The energy of so spread a hole depends on the cell. At its one k-point, the perfect crystal's highest filled level lies 0.20 eV below the valence-band top, and the hole gains up to 0.11 eV by exchange with itself.", "A shallow level's depth isn't the hybrid's own, since the model takes the mass and permittivity that the study in r²SCAN used."], "on DD-RSH-CAM": ["Our DFT code then relaxed the perfect cell and three of the defect's structures in DD-RSH-CAM, on the same lattice but without dispersion forces. The perfect cell's atoms moved by up to 0.01 Å, which gained 0.02 eV, and the defect's structures were given the same moves beforehand. That hardly changed the gap. DD-RSH-CAM's share of exact exchange falls from 100% at short range to 13% at long range, which is the inverse of the crystal's electronic permittivity, and is half way between at 0.4 Å. Where a band edge is made of d levels whose shell isn't full, DD-RSH-CAM's gap can be far too wide: by 1 to 3 eV in the monoxides from MnO to NiO (Liu et al., 2020, J. Phys.: Condens. Matter 32, 015502). In our tests it is 0.7 eV too wide in TiO₂, whose shell is empty, and in LiCoO₂, whose cobalt has no moment, it is 6.5 eV where HSE06 gives 4.2.", "At each structure's end our DFT code searched for a lower electronic state, with the net spin free. The atoms were held in that search, so it can miss a state that is lower only once they have moved. For the states that count it found none more than 0.03 eV lower.", "With r²SCAN+rVV10, VASP also relaxed the states that are stable or nearly so in a larger supercell, of 108 atoms whose images lie 13.9 Å apart, and corrected them likewise. That changed their energies by −0.11 eV at −1. In that cell they and the perfect crystal were last relaxed with four k-points in place of one, which by itself changed their energies by up to 0.01 eV. DD-RSH-CAM wasn't run in that cell, and its energies at those charges are given the same changes. Any other charge takes the change of the nearest one that was repeated.", "As the Fermi level rises through the gap, the defect's charge goes from 0 to −1. (0/−1) is shallow: no deeper state of its hole was found, and a hydrogen-like model with a calculated band mass of 0.8 free-electron masses binds it by roughly 0.03 eV. No positive state was found to be stable in the gap (though the crossing (+1/−1) lies only 0.07 eV inside the valence band).", "Counting from the valence-band top, the study from r²SCAN+rVV10's energies, in HSE06's gap of 1.9 eV, has (0/−1) shallow, about 0.03 eV from the valence-band top by a hydrogen-like model.", "At a charge of −1, it has 6 S at 2.66 Å, where Hf had 6 S at 2.55 Å.", "At a charge of +1 it can rearrange, but the best such structure that was found misses being stable by 0.17 eV where it comes nearest: it has 6 S at 2.58 to 2.80 Å, where Hf had 6 S at 2.55 Å, and lies 0.7 Å off the site, and 2 S atoms have moved 0.7 to 0.8 Å off their sites, and two S have formed a bond of 2.10 Å.", "In DD-RSH-CAM some of the charge is in a band at a charge of 0, so that state is left out.", "The defect's own relaxation in DD-RSH-CAM gained 0.02 eV at +1 and 0.00 eV at −1.", "These further numbers aren't settled. A state at a charge of 0 isn't counted, since some of the charge is in a band. If it is counted, then by DD-RSH-CAM's own states, at +1, 0 and −1, (0/−1) lies 0.14 eV above the valence-band top. The energy of so spread a hole depends on the cell. At its one k-point, the perfect crystal's highest filled level lies 0.21 eV below the valence-band top, and the hole gains up to 0.23 eV by exchange with itself.", "A shallow level's depth isn't the hybrid's own, since the model takes the mass and permittivity that the study in r²SCAN used."]}, "run_times": ["HSE06 single point, with a search for lower states, in our DFT code (54 atoms): 733 s on 8 vCPUs (Intel Xeon).", "HSE06 relaxation, with a search for lower states, in our DFT code, 4 runs (54 atoms): 396 to 949 s each on 8 vCPUs (AMD EPYC, Intel Xeon).", "HSE06 band edges of the host in our DFT code, 2 runs (3 atoms): 10 to 12 s each on 16 vCPUs (Intel Xeon).", "HSE06 relaxation of the host's own cell in our DFT code (3 atoms): 13 s on 8 vCPUs (Intel Xeon).", "DD-RSH-CAM single point, with a search for lower states, in our DFT code (54 atoms): 1,107 s on 8 vCPUs (Intel Xeon).", "DD-RSH-CAM relaxation, with a search for lower states, in our DFT code, 4 runs (54 atoms): 714 to 3,354 s each on 8 vCPUs (AMD EPYC, Intel Xeon).", "DD-RSH-CAM band edges of the host in our DFT code, 2 runs (3 atoms): 33 to 41 s each on 16 vCPUs (Intel Xeon).", "DD-RSH-CAM relaxation of the host's own cell in our DFT code (3 atoms): 11 s on 8 vCPUs (AMD EPYC).", "HSE06 single point of a reference in our DFT code, 2 runs (2 atoms): 21 to 80 s each on 8 vCPUs (AMD EPYC).", "r²SCAN+rVV10 single point, with a search for lower states, in our DFT code, 2 runs (54 atoms): 66 to 86 s each on 8 vCPUs (AMD EPYC).", "r²SCAN+rVV10 single point of a reference in our DFT code, 2 runs (2 atoms): 5 to 8 s each on 8 vCPUs (AMD EPYC)."]}